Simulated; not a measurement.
{"material": "amorphous Mo₄₆Ni₂₇W₂₇", "nominal_atomic_percent": {"Mo": 46.0, "Ni": 27.0, "W": 27.0}, "how_its_cells_were_made": "The learned potential PET-MAD-S 1.6 cooled 6 melts of about 100 atoms (starting temperature 2300 to 2700 K) at 18 to 53 K/ps, with its pressure corrected to DFT's, to 45% of their starting temperature, and then to 300 K in a few ps. VASP, in r²SCAN at one k-point, without spin, then relaxed each glass's atoms and volume at 0 K. So fast a quench leaves more disorder than a real glass has, and the composition may really crystallise or unmix.", "cell": "Number 3 of 5. One cell's values scatter about the glass's.", "atoms_in_the_cell": {"Mo": 46, "Ni": 27, "W": 27}, "structure": {"method": "A learned potential's quench, relaxed in r²SCAN by VASP.", "cubic_cell_side_angstrom": 11.351, "positions_angstrom": {"Mo": [[3.57, 4.65, 3.41], [3.33, 0.16, 4.07], [0.48, 7.84, 10.14], [5.62, 10.82, 11.12], [7.25, 1.49, 0.96], [5.69, 0.23, 8.13], [2.23, 8.75, 8.42], [7.77, 5.59, 3.41], [3.07, 9.3, 0.0], [4.11, 4.34, 6.34], [9.23, 2.69, 10.99], [10.56, 1.01, 9.24], [5.86, 3.45, 2.48], [8.37, 4.67, 6.3], [2.03, 5.75, 5.86], [3.11, 6.82, 10.62], [10.19, 9.14, 1.18], [9.05, 11.07, 10.9], [0.1, 8.47, 3.98], [7.24, 1.64, 9.57], [4.8, 9.77, 2.19], [10.2, 2.05, 4.79], [9.09, 8.99, 6.14], [4.6, 2.04, 0.08], [4.7, 7.58, 6.66], [7.54, 7.99, 8.06], [3.82, 10.2, 6.83], [6.28, 5.66, 7.66], [9.96, 10.65, 4.14], [8.88, 2.18, 7.44], [7.59, 10.07, 1.65], [0.82, 10.46, 10.56], [7.77, 4.31, 9.2], [10.55, 9.48, 8.48], [1.44, 5.45, 0.87], [0.8, 4.47, 3.62], [0.92, 10.45, 2.16], [7.45, 2.79, 4.69], [4.46, 6.81, 4.26], [1.18, 0.27, 5.31], [0.77, 1.54, 3.03], [0.95, 5.64, 8.9], [10.03, 6.49, 5.13], [6.19, 2.78, 6.94], [6.08, 5.75, 1.35], [3.6, 11.12, 9.56]], "Ni": [[7.96, 0.76, 3.43], [9.34, 8.05, 10.1], [0.31, 1.21, 0.34], [8.46, 2.92, 2.48], [7.43, 6.54, 10.18], [5.28, 5.56, 10.11], [6.32, 7.84, 2.85], [7.08, 7.24, 5.39], [3.44, 2.27, 2.73], [0.2, 2.04, 7.01], [8.36, 4.78, 0.91], [6.34, 9.6, 6.61], [9.71, 4.27, 4.02], [0.25, 9.64, 6.23], [2.26, 1.8, 9.91], [6.39, 3.71, 11.2], [4.74, 2.52, 4.71], [10.22, 0.08, 6.77], [4.08, 4.53, 0.82], [2.82, 4.22, 10.23], [2.7, 9.0, 3.11], [1.85, 6.68, 3.42], [7.35, 9.13, 10.36], [10.25, 3.85, 8.55], [5.46, 0.37, 5.5], [6.05, 4.9, 5.03], [4.71, 9.33, 4.64]], "W": [[5.47, 0.81, 2.67], [9.81, 0.75, 1.85], [8.27, 7.39, 1.02], [1.36, 11.28, 7.99], [0.36, 7.38, 7.02], [2.9, 0.36, 1.06], [1.1, 7.96, 1.36], [3.57, 5.85, 8.29], [2.08, 2.8, 5.1], [3.47, 1.49, 7.01], [4.79, 3.2, 9.0], [2.02, 2.98, 0.99], [7.89, 0.37, 5.96], [10.41, 6.24, 2.3], [7.02, 9.93, 4.22], [1.99, 3.48, 7.93], [2.35, 8.52, 5.43], [9.52, 6.31, 8.17], [8.15, 10.64, 8.42], [5.65, 8.1, 0.3], [8.78, 8.15, 3.51], [11.17, 4.43, 6.28], [10.69, 3.53, 1.66], [0.38, 3.45, 10.38], [5.01, 8.43, 9.05], [10.12, 5.71, 10.83], [3.7, 7.03, 1.78]]}}, "density": {"method": "The volume that VASP's r²SCAN gave after the learned potential's quench.", "known_error": "Against 31 measured amorphous metals it was 3% high on average, and its root-mean-square error in a change was 9%.", "g_per_cm3": 12.4}, "resistivity": {"method": "Calculated by the Kubo–Greenwood formula, in r²SCAN without spin, by our plane-wave PAW DFT code, at 500 eV on a shifted 3×3×3 mesh. The formula's delta function is broadened to a half-width of 0.1 eV at 1/e of its height. The conductivity is averaged over the axes. The structure is VASP's relaxed one, with no thermal motion, so the temperature enters only by the Fermi function. Spin–orbit coupling, localisation beyond the cell, and a real sample's impurities, voids and surfaces are left out.", "known_error": "It narrowly missed our bar on 93 measured amorphous metals with under 40% of Mn, Fe and Co. It was about 10% low on average, and the root-mean-square error of the logarithm was 26% (32% among films), against 53% for one constant. By a split made afterwards, the 71 that are based on transition metals give 21% against 28%, with 83% of clearly different pairs in the right order, where our bar is 85%. All ten that measure over 300 µΩ cm came out at 0.4 to 0.7 of that. Only one of the 93 held nitrogen, and none was a boride or phosphide of an early transition metal.", "at_300_k_microohm_cm": 127.0, "at_other_broadenings_microohm_cm": {"0.05 eV": 127.0, "0.2 eV": 124.0, "0.4 eV": 118.0}, "notes_on_the_results": {"cautions": ["Among the checked alloys that were calculated at 100 to 200 µΩ cm, one constant did as well as this method (22%), so a small difference from another such alloy may not be real."]}}, "density_of_states": {"method": "Our sums over the same levels, in r²SCAN without spin, by our plane-wave PAW DFT code, each broadened by exp(−x²/s²) with s = 0.15 eV, and counting both spins.", "known_error": "It wasn't checked against measurements. A measured Sommerfeld coefficient is larger than the bare one, by the electrons' coupling to vibrations and spins.", "at_the_fermi_level_per_ev_and_atom": 0.82}, "run_times": ["r²SCAN ground state and Kubo–Greenwood sums in our DFT code (100 atoms): 214 s on 16 vCPUs (AMD EPYC)."]}